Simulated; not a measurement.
{"series": "A molecule parts over two of the surface's atoms (the etchant: HF; the surface: GaN(0001), with three Cl for every four top Ga atoms; the site: 2; the cation's halogens: Cl; the atoms to which its halves are drawn: Ga and N)", "what_changes": "the proton's relay", "about": "These values are gathered from the members' own records, and the series may have further members that aren't given here. A pair of members is compared in the methods that have both. The methods disagree on it if two put it in opposite orders, each by more than any stated margin, and it's otherwise too close to tell if one is within that margin. Signs are counted likewise. A percentage is null where the mean size is within the margin. Agreement between methods doesn't show that they're right.", "quantities": [{"quantity": "the adsorption energy, in eV", "methods_and_checks": ["Plane-wave PAW DFT on slabs in the DFT code, with no zero-point terms. A learned potential proposed the structures, r²SCAN+rVV10 converged them, and any other method is a single point on those. This sort of step hasn't been checked against measurements. Where 17 saddles from the same search were set against experiments, mostly for small molecules on silicon and metals, r²SCAN+rVV10's energy from the gas was off by 0.38 eV on average (70% of their mean size), and too low in 16. RPBE has no dispersion term, so can put a state that dispersion binds, as it does a large adsorbed molecule, far too high. The methods' agreement is therefore also counted without it."], "members": [{"member": "HF", "note": "Its own record lists a doubt. Its path starts after some of the surface's atoms have changed their bonds, whose barrier wasn't calculated. In its path's product the new halogen also bridges to a second cation, Ga90.", "r²SCAN+rVV10": -1.2, "HSE06-D3(BJ)": -0.89, "rev-vdW-DF2": -0.72, "RPBE": 0.29, "ωB97M-V": -0.97}, {"member": "H₂O", "note": "Its own record lists a doubt. Its path starts after some of the surface's atoms have changed their bonds, whose barrier wasn't calculated. In its path's product the new halogen lies nearer to a second cation, Ga88.", "r²SCAN+rVV10": -1.72, "HSE06-D3(BJ)": -1.51, "rev-vdW-DF2": -1.25, "RPBE": -0.09, "ωB97M-V": -1.56}, {"member": "none", "note": "Its own record lists a doubt. Its path starts after some of the surface's atoms have changed their bonds, whose barrier wasn't calculated.", "r²SCAN+rVV10": -0.53, "HSE06-D3(BJ)": -0.39, "rev-vdW-DF2": -0.28, "RPBE": 0.24, "ωB97M-V": -0.43}], "agreement": {"margin": 0.03, "all methods but RPBE": {"on_each_member's_sign": {"agree": 3, "disagree": 0}, "on_each_pair's_order": {"agree": 3, "disagree": 0}}, "all methods": {"on_each_member's_sign": {"agree": 1, "disagree": 2}, "on_each_pair's_order": {"agree": 2, "disagree": 1}}, "HSE06-D3(BJ) against r²SCAN+rVV10": {"on_each_member's_sign": {"agree": 3, "disagree": 0}, "on_each_pair's_order": {"agree": 3, "disagree": 0}, "mean_difference": 0.22, "mean_absolute_difference_as_percent_of_the_mean_size": 19.1, "mean_absolute_difference_in_changes_between_members_as_percent_of_their_mean_size": 14.3}, "rev-vdW-DF2 against r²SCAN+rVV10": {"on_each_member's_sign": {"agree": 3, "disagree": 0}, "on_each_pair's_order": {"agree": 3, "disagree": 0}, "mean_difference": 0.4, "mean_absolute_difference_as_percent_of_the_mean_size": 34.8, "mean_absolute_difference_in_changes_between_members_as_percent_of_their_mean_size": 19.3}, "ωB97M-V against r²SCAN+rVV10": {"on_each_member's_sign": {"agree": 3, "disagree": 0}, "on_each_pair's_order": {"agree": 3, "disagree": 0}, "mean_difference": 0.163, "mean_absolute_difference_as_percent_of_the_mean_size": 14.2, "mean_absolute_difference_in_changes_between_members_as_percent_of_their_mean_size": 10.9}, "RPBE against r²SCAN+rVV10": {"on_each_member's_sign": {"agree": 1, "disagree": 2}, "on_each_pair's_order": {"agree": 2, "disagree": 1}, "mean_difference": 1.3, "mean_absolute_difference_as_percent_of_the_mean_size": 112.8, "mean_absolute_difference_in_changes_between_members_as_percent_of_their_mean_size": 72.3}}}, {"quantity": "the reaction energy, in eV", "methods_and_checks": ["Plane-wave PAW DFT on slabs in the DFT code, with no zero-point terms. A learned potential proposed the structures, r²SCAN+rVV10 converged them, and any other method is a single point on those. This sort of step hasn't been checked against measurements. Where 17 saddles from the same search were set against experiments, mostly for small molecules on silicon and metals, r²SCAN+rVV10's energy from the gas was off by 0.38 eV on average (70% of their mean size), and too low in 16. RPBE has no dispersion term, so can put a state that dispersion binds, as it does a large adsorbed molecule, far too high. The methods' agreement is therefore also counted without it. A relay comes back unchanged, so it can't change this energy. Any differences here only show which forms of the surface and the product each case's search found."], "members": [{"member": "HF", "note": "Its own record lists a doubt. Its path starts after some of the surface's atoms have changed their bonds, whose barrier wasn't calculated. It's to the lowest product found, which is at another bond or site than the path. The path's own is +0.50 eV in r²SCAN+rVV10. The lowest product also has Ga87–Cl113 formed, and Ga92–Cl109 parted, which its energy includes.", "r²SCAN+rVV10": 0.31, "HSE06-D3(BJ)": 0.53, "rev-vdW-DF2": 0.63, "RPBE": 1.27, "ωB97M-V": 0.4}, {"member": "H₂O", "note": "Its own record lists a doubt. Its path starts after some of the surface's atoms have changed their bonds, whose barrier wasn't calculated. It's to the lowest product found, which is at another bond or site than the path. The path's own is +0.41 eV in r²SCAN+rVV10. The lowest product also has Ga87–Cl113 formed, and Ga92–Cl109 parted, which its energy includes. ", "r²SCAN+rVV10": 0.31, "HSE06-D3(BJ)": 0.53, "rev-vdW-DF2": 0.63, "RPBE": 1.27, "ωB97M-V": 0.4}, {"member": "none", "note": "Its own record lists a doubt. Its path starts after some of the surface's atoms have changed their bonds, whose barrier wasn't calculated. Its path ends as *GaCl–F + H (on 1 N). It's to the lowest product found, which is at another bond or site than the path. The path's own is +0.37 eV in r²SCAN+rVV10. The lowest product also has Ga87–Cl113 formed, and N78–Ga91 and Ga92–Cl109 parted, which its energy includes. r²SCAN+rVV10 chose that product, and in RPBE the record's other one is lower. The lowest product found is another form of *GaCl–F + H (on 1 N). ", "r²SCAN+rVV10": 0.31, "HSE06-D3(BJ)": 0.53, "rev-vdW-DF2": 0.63, "RPBE": 1.27, "ωB97M-V": 0.4}], "agreement": {"margin": 0.03, "all methods but RPBE": {"on_each_member's_sign": {"agree": 3, "disagree": 0}, "on_each_pair's_order": {"agree": 0, "disagree": 0, "too_close_to_tell": 3}}, "all methods": {"on_each_member's_sign": {"agree": 3, "disagree": 0}, "on_each_pair's_order": {"agree": 0, "disagree": 0, "too_close_to_tell": 3}}, "HSE06-D3(BJ) against r²SCAN+rVV10": {"on_each_member's_sign": {"agree": 3, "disagree": 0}, "on_each_pair's_order": {"agree": 0, "disagree": 0, "too_close_to_tell": 3}, "mean_difference": 0.22, "mean_absolute_difference_as_percent_of_the_mean_size": 71.0, "mean_absolute_difference_in_changes_between_members_as_percent_of_their_mean_size": null}, "rev-vdW-DF2 against r²SCAN+rVV10": {"on_each_member's_sign": {"agree": 3, "disagree": 0}, "on_each_pair's_order": {"agree": 0, "disagree": 0, "too_close_to_tell": 3}, "mean_difference": 0.32, "mean_absolute_difference_as_percent_of_the_mean_size": 103.2, "mean_absolute_difference_in_changes_between_members_as_percent_of_their_mean_size": null}, "ωB97M-V against r²SCAN+rVV10": {"on_each_member's_sign": {"agree": 3, "disagree": 0}, "on_each_pair's_order": {"agree": 0, "disagree": 0, "too_close_to_tell": 3}, "mean_difference": 0.09, "mean_absolute_difference_as_percent_of_the_mean_size": 29.0, "mean_absolute_difference_in_changes_between_members_as_percent_of_their_mean_size": null}, "RPBE against r²SCAN+rVV10": {"on_each_member's_sign": {"agree": 3, "disagree": 0}, "on_each_pair's_order": {"agree": 0, "disagree": 0, "too_close_to_tell": 3}, "mean_difference": 0.96, "mean_absolute_difference_as_percent_of_the_mean_size": 309.7, "mean_absolute_difference_in_changes_between_members_as_percent_of_their_mean_size": null}}}]}